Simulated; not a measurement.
{"conductor": "Rh (fcc)", "boundary": "Σ3 (44-5)/(-2-27)[1-10] asymmetric tilt boundary", "disorientation_deg": 60.0, "series": ["The resistance of grain boundaries in Rh (fcc): the misorientation of the (111) twin, on other planes through [1-10]", "The resistance of the Σ3 (44-5)/(-2-27)[1-10] asymmetric tilt boundary in cubic conductors"], "method": "Landauer transmission at zero bias between two semi-infinite perfect crystals, from plane-wave PAW DFT in our DFT code, in r²SCAN, PBEsol and LAK (the meta-GGA of Lebeda, Aschebrock and Kümmel), all on one structure. The junction's potential comes from a slab of 209 atoms, with about 15 Å or more of each crystal, k-points that span 38 Å or more, a Gaussian smearing of 0.1 eV and no search for lower electronic states. Each crystal's potential comes from a bulk run of its own. The plane waves fade out smoothly around 450 eV in r²SCAN, 360 eV in PBEsol and 570 eV in LAK. The conductance per area, G, is averaged over the electrons' energies at 300 K, with the atoms at rest, and is summed over 236 inequivalent k-points in r²SCAN, which the program refined. With G₁ and G₂ the perfect crystals' ballistic conductances, the specific resistance is 1/G − (1/G₁ + 1/G₂)/2, a formula that takes the arriving electrons' directions to be randomised. 1 fΩ m² is 10⁻¹⁵ Ω m². In r²SCAN, PBEsol and LAK we left out the program's second self-consistent run, at 300 K and on refined k-points.", "structure_found_by": "The clean boundary is flat, ordered and at 0 K. 3,117 trials on interatomic potentials, ranked by the learned potential PET-MAD, proposed its forms. r²SCAN relaxed the best in a periodic bicrystal, whose boundaries are about 17 Å apart, and this is the lowest that ended soundly, or the simplest that ties with it. It was then set between two perfect crystals at r²SCAN's lattice, which were held at the offset of that bicrystal's grains, and r²SCAN relaxed the 23 Å between them again, in a slab with about 7 Å or more of each.", "tests": "On 15 ordered grain boundaries in 11 conductors, 25 Å of each crystal in the slab changed the resistance by at most 0.5%. Relaxing a region about 10 Å thicker around each of those boundaries changed its resistance by at most 2%. As a second code, SIESTA with TBtrans repeated 200 of our smaller ordered boundaries in PBEsol, on the same structures and by the same formula. Of those, 95 had a guest, and 183 were drawn at random. It gave no result on 2 more. Our DFT code's whole resistance differed from SIESTA's by a median 1.3%, and by at most 20%.", "lab_check": "This method missed its lab check. As a share of what measured polycrystals show for each boundary crossed, which is itself uncertain by up to twofold, the median resistance of clean coincidence boundaries was about 90% in Al, 20% in Cu and 20% in Ni. Against less certain measurements it was about 50% in Au and 80% in Mo. Aluminium's coherent twin resisted 9 times as much as in its one measurement, in each of two programs. Earlier studies by this method missed too, as real boundaries in bulk metals resisted more than the calculated ones.", "results": {"r²SCAN": {"specific_resistance_fOhm_m2": 0.414, "conductance_per_fOhm_m2": 1.176, "perfect_crystal's_ballistic_conductance_per_fOhm_m2": {"lower grain": 2.22, "upper grain": 2.37}, "percent_of_channels_reflected": {"lower grain": 47.0, "upper grain": 50.4}, "percent_that_must_reflect_for_want_of_a_channel_at_the_same_wavevector_of_this_cell": {"lower grain": 1.0, "upper grain": 7.0}, "program's_estimate_of_the_k_sum's_error_in_the_conductance_percent": 0.8}, "PBEsol": {"specific_resistance_fOhm_m2": 0.427, "conductance_per_fOhm_m2": 1.156, "perfect_crystal's_ballistic_conductance_per_fOhm_m2": {"lower grain": 2.21, "upper grain": 2.36}, "percent_of_channels_reflected": {"lower grain": 47.7, "upper grain": 50.9}, "percent_that_must_reflect_for_want_of_a_channel_at_the_same_wavevector_of_this_cell": {"lower grain": 1.0, "upper grain": 7.0}, "program's_estimate_of_the_k_sum's_error_in_the_conductance_percent": 0.8}, "LAK": {"specific_resistance_fOhm_m2": 0.398, "conductance_per_fOhm_m2": 1.204, "perfect_crystal's_ballistic_conductance_per_fOhm_m2": {"lower grain": 2.24, "upper grain": 2.39}, "percent_of_channels_reflected": {"lower grain": 46.4, "upper grain": 49.6}, "percent_that_must_reflect_for_want_of_a_channel_at_the_same_wavevector_of_this_cell": {"lower grain": 1.0, "upper grain": 7.0}, "program's_estimate_of_the_k_sum's_error_in_the_conductance_percent": 0.8}}, "range_across_methods_as_percent_of_their_mean": 6.9, "resistivity_that_one_such_boundary_across_a_line_every_10_nm_would_add_uOhm_cm": {"r²SCAN": 4.14, "PBEsol": 4.27, "LAK": 3.98}, "copper_calculated_likewise": {"boundary": "Σ3 (44-5)/(-2-27)[1-10] asymmetric tilt boundary", "specific_resistance_fOhm_m2": {"r²SCAN": 0.12, "PBEsol": 0.121, "LAK": 0.123}, "this_boundary's_over_that": {"r²SCAN": 3.4, "PBEsol": 3.5, "LAK": 3.2}}, "the_boundary": {"about": "In r²SCAN, for the clean boundary in the periodic bicrystal. A bond joins atoms within 3.24 Å. An atom is disturbed if its neighbours lie, as a root mean square, over a tenth of the shortest bond from their places in either grain.", "lattice_constants_A": [3.801, 3.801, 3.801], "energy_J_m2": 1.262, "excess_volume_A3_per_A2": 0.32, "repeat's_area_A2": 54.5, "the_boundary's_plane_is": "no mirror or glide plane", "disturbed_atoms_per_nm2": 36.7, "net_bonds_missing_per_nm2": 20.2, "shortest_distances_A": {"bicrystal": {"Rh–Rh": 2.54}, "bulk": {"Rh–Rh": 2.69}}}, "its_electrons": {"method": "r²SCAN", "percent_reflected_at_0.15_eV_below_the_Fermi_level_at_it_and_0.15_eV_above": [49, 49, 48], "least_and_most_Bader_charge_e": {"between_the_crystals": {"Rh": [-0.02, 0.02]}, "in_the_lower_crystal": {"Rh": 0.0}}}, "structure": {"repeat_in_the_plane_A": [[2.6874, 0.0, 0.0], [0.0, 20.2898, 0.0]], "lower_crystal": {"fills_the_heights_below_A": 4.727, "vectors_A": [[-2.6874, 0.0, 0.0], [0.0, -20.2898, 0.0], [1.3437, 2.3137, 0.2517]], "atoms_A": [["Rh", 2.016, 8.988, 7.622]]}, "atoms_between_A": [["Rh", 0.672, 3.827, 4.859], ["Rh", 2.016, 6.137, 5.119], ["Rh", 0.672, 8.447, 5.363], ["Rh", 2.016, 10.763, 5.612], ["Rh", 0.672, 13.078, 5.868], ["Rh", 2.016, 15.391, 6.102], ["Rh", 0.672, 17.715, 6.356], ["Rh", 2.016, 20.031, 6.625], ["Rh", 0.672, 2.043, 6.871], ["Rh", 2.016, 4.355, 7.131], ["Rh", 0.672, 6.67, 7.4], ["Rh", 2.016, 8.98, 7.622], ["Rh", 0.672, 11.303, 7.868], ["Rh", 2.016, 13.629, 8.142], ["Rh", 0.672, 15.939, 8.344], ["Rh", 2.016, 18.255, 8.614], ["Rh", 0.672, 0.268, 8.921], ["Rh", 2.016, 2.566, 9.138], ["Rh", 0.672, 4.882, 9.4], ["Rh", 2.016, 7.205, 9.68], ["Rh", 0.672, 9.52, 9.873], ["Rh", 2.016, 11.842, 10.124], ["Rh", 0.672, 14.16, 10.399], ["Rh", 2.016, 16.452, 10.582], ["Rh", 0.672, 18.774, 10.889], ["Rh", 2.016, 0.79, 11.225], ["Rh", 0.672, 3.089, 11.396], ["Rh", 2.016, 5.42, 11.664], ["Rh", 0.672, 7.752, 11.952], ["Rh", 2.016, 10.049, 12.104], ["Rh", 0.672, 12.417, 12.389], ["Rh", 2.016, 14.717, 12.695], ["Rh", 0.672, 16.961, 12.795], ["Rh", 2.016, 19.255, 13.19], ["Rh", 0.672, 1.285, 13.545], ["Rh", 2.016, 3.592, 13.618], ["Rh", 0.672, 5.976, 13.923], ["Rh", 0.672, 10.679, 14.279], ["Rh", 2.016, 8.324, 14.279], ["Rh", 2.016, 12.979, 14.638], ["Rh", 2.016, 17.227, 14.997], ["Rh", 0.672, 19.659, 15.464], ["Rh", 0.672, 4.132, 15.793], ["Rh", 0.672, 14.992, 15.867], ["Rh", 2.016, 1.722, 15.918], ["Rh", 2.016, 6.418, 16.146], ["Rh", 2.016, 10.187, 16.375], ["Rh", 2.016, 12.823, 17.18], ["Rh", 0.672, 17.554, 17.203], ["Rh", 0.672, 8.247, 17.513], ["Rh", 2.016, 19.917, 17.729], ["Rh", 2.016, 3.703, 17.904], ["Rh", 2.016, 15.367, 18.187], ["Rh", 0.672, 10.862, 18.501], ["Rh", 2.016, 6.265, 18.75], ["Rh", 0.672, 1.692, 18.915], ["Rh", 2.016, 17.784, 19.408], ["Rh", 0.672, 13.352, 19.444], ["Rh", 2.016, 8.853, 19.753], ["Rh", 0.672, 4.363, 20.05], ["Rh", 2.016, 20.195, 20.338], ["Rh", 0.672, 15.787, 20.507], ["Rh", 2.016, 11.366, 20.76], ["Rh", 0.672, 6.876, 20.998], ["Rh", 2.016, 2.393, 21.242], ["Rh", 0.672, 18.27, 21.615], ["Rh", 2.016, 13.83, 21.746], ["Rh", 0.672, 9.387, 22.001], ["Rh", 2.016, 4.922, 22.295], ["Rh", 0.672, 0.473, 22.566], ["Rh", 2.016, 16.296, 22.804], ["Rh", 0.672, 11.87, 23.032], ["Rh", 2.016, 7.421, 23.264], ["Rh", 0.672, 2.963, 23.517], ["Rh", 2.016, 18.803, 23.845], ["Rh", 0.672, 14.343, 24.038], ["Rh", 2.016, 9.905, 24.284], ["Rh", 0.672, 5.465, 24.547], ["Rh", 2.016, 1.013, 24.809], ["Rh", 0.672, 16.837, 25.062], ["Rh", 2.016, 12.395, 25.3], ["Rh", 0.672, 7.954, 25.545], ["Rh", 2.016, 3.504, 25.798], ["Rh", 0.672, 19.345, 26.085], ["Rh", 2.016, 14.885, 26.314], ["Rh", 0.672, 10.441, 26.555], ["Rh", 2.016, 5.997, 26.807], ["Rh", 0.672, 1.551, 27.065], ["Rh", 2.016, 17.378, 27.32]], "upper_crystal": {"fills_the_heights_above_A": 27.447, "vectors_A": [[2.6874, 0.0, 0.0], [0.0, 20.2898, 0.0], [-1.3437, -4.4495, 0.2517]], "atoms_A": [["Rh", 2.016, 9.908, 24.3]]}}, "run_times": ["r²SCAN relaxation between two leads, in our DFT code (145 atoms): 23 s on one H100.", "r²SCAN transmission in our DFT code (209 atoms): 178 s on one H100.", "PBEsol transmission in our DFT code (209 atoms): 188 s on one H100.", "LAK transmission in our DFT code (209 atoms): 185 s on one H100."]}